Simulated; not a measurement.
{"formula": "Fe15Co", "space_group": "Pm-3m", "property": "plasma frequency and Fermi velocity", "method": {"name": "r²SCAN", "program": "The DFT code and BoltzTraP2 26.3.1", "known_error": "In our tests on 28 metals, its plasma frequencies missed the measured ones by 13% in the median and were mostly too high, most of all in the magnets Fe and FeSn, at 1.7 and 2.6 times the measured."}, "notes": ["BoltzTraP2 interpolated the bands from 1938 irreducible k-points. The sums over the Fermi surface are at 300 K, without spin–orbit coupling. The plasma frequency is Drude's, unscreened. All electrons are taken to have one mean free path λ, which isn't calculated. Correlations that make electrons heavier are left out.", "These are the figures of the magnetic order that is given, and can change much with that order.", "The remaining notes are on the crystal's structure and ground state.", "r²SCAN puts the magnetic metals Cr, Fe and Co too low in energy beside many of their compounds, so one that has been made can seem unstable, most of all where that element is among its competing phases.", "r²SCAN can give a metal moments that are too large, or that the real one lacks, and can choose the wrong order."], "values": {"plasma_frequency_eV": 6.24, "rms_fermi_velocity_1e5_m_per_s": 4.91, "resistivity_times_mean_free_path_1e-16_ohm_m2": 8.18, "spin_polarisation_of_current_percent": 50}, "structure": {"cell": {"a": 5.709}, "sites": [["Fe", "1a", 0, 0, 0], ["Fe", "3c", 0, 0.5, 0.5], ["Fe", "3d", 0.5, 0, 0], ["Fe", "8g", 0.252, 0.252, 0.252], ["Co", "1b", 0.5, 0.5, 0.5]], "relaxed_in": "r²SCAN", "starting_structure": "a calculated one from the Materials Project"}, "ground_state": {"method": "r²SCAN", "program": "dft", "energy_above_hull_meV_per_atom": 3, "magnetic_order": "ferromagnetic"}, "notes_on_the_results": {"notes": ["The mean plasma frequency is 5.41 eV for the majority spin and 3.12 eV for the minority spin, which add in squares. In these sums the two spins have 0.13 and 0.59 states per eV and atom, with root-mean-square velocities of 10.2 and 2.70 × 10⁵ m/s. With one relaxation time, the current's spin polarisation is 50%, in favour of the majority spin."]}, "run_times": {"this_property": ["r²SCAN single point with band energies, 28 runs (16 atoms, 1,372 k-points, spin-polarised): from 22 s (bands at 28 k-points) to 74 s (bands at 216 k-points) on 16 vCPUs (AMD EPYC), summing to 19 min.", "BoltzTraP2, band interpolation and Boltzmann transport, 6 runs (16 atoms): from 28 s (36 bands, 28 irreducible k-points) to 1.8 min (37 bands, 1,938 irreducible k-points) on 4 vCPUs (AMD EPYC), summing to 5.7 min.", "Together these used 5.5 vCPU-hours."]}}